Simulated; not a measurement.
{"formula": "TiAl2", "space_group": "Cmmm", "property": "orbital make-up of the electronic states", "method": {"name": "r²SCAN, with Löwdin's projections of the states", "program": "our DFT code", "known_error": "In our tests on 61 crystals, our DFT code and VASP agreed within 0.05 eV on a centre and 1 point on a share nine times in ten, but another choice of orbitals often changes a share by 10 to 60% of itself, and typically moves a centre by 0.1 eV, or by 0.3 for an early metal's d and 0.7 for a metal's p."}, "notes": ["Our DFT code projects the states on free atoms' orbitals, made orthogonal by Löwdin's method, and our own script averages over energy, so counts and shares are approximate.", "A shell's centre is the mean energy of the middle 80% of its filled states, over all its element's atoms, and its marks are the means around their 10% and 90% points. Its count includes its share of the bonds, so a formally empty shell has one too.", "Energies are from the Fermi level, and states are counted down to −17 eV. A shell may have gaps between its marks, so its centre is a mean and needn't be a level. Weight in a distant band can pull a mark far out, and the centre too.", "Densities of states are of both spins, and are converged to about 5%, except beside narrow peaks and in dips. Those at the Fermi level are averaged over about 0.1 eV, so beside a steep edge they take in its tail.", "The rest of the states lies in shells that aren't named, such as most elements' outer s, or in no orbital, as between the atoms. Most metals' empty p shells aren't projected on, so their neighbours' counts and shares take in part of that weight."], "values": {"filled_shells": {"Ti 3d": {"electrons_per_atom": 3.1, "centre_eV": -1.66, "lower_mark_eV": -4.4, "upper_mark_eV": -0.3}, "Al 3p": {"electrons_per_atom": 2.3, "centre_eV": -3.63, "lower_mark_eV": -7.7, "upper_mark_eV": -1.0}}, "states_at_the_fermi_level_per_eV_per_atom": 0.36, "mean_states_per_eV_per_atom_in_ranges_from_the_fermi_level": {"−1.5 to 0 eV": 0.54, "−0.3 to 0 eV": 0.48, "0 to 0.3 eV": 0.35, "0 to 1.5 eV": 0.62}, "shares_at_the_fermi_level_percent": {"Ti 3d": 72, "Al 3p": 19, "the rest": 9}, "states_at_the_fermi_level_per_eV_per_atom_of_its_element": {"Ti 3d": 0.79, "Al 3p": 0.1}}, "structure": {"cell": {"a": 3.915, "b": 12.065, "c": 3.992}, "sites": [["Ti", "4i", 0, 0.3436, 0], ["Al", "2a", 0, 0, 0], ["Al", "2c", 0.5, 0, 0.5], ["Al", "4j", 0, 0.1725, 0.5]], "relaxed_in": "r²SCAN", "starting_structure": "a measured one from the Crystallography Open Database"}, "ground_state": {"method": "r²SCAN", "program": "our DFT code", "energy_above_hull_meV_per_atom": 0, "magnetic_order": "none"}, "notes_on_the_results": {"notes": ["Within 1.5 eV of the Fermi level the density of states, per eV and atom and averaged over about 0.1 eV, is highest (0.95) at +1.25 eV. Within 1.5 eV of the Fermi level it is lowest (0.34) at +0.10 eV."]}, "run_times": {"this_property": ["Our DFT code, r²SCAN single point with density of states (6 atoms, 900 k-points, 5,508-point k-mesh for the density of states): 19 s on 16 vCPUs (Intel Xeon)."]}}